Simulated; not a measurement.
{"material": "amorphous C₈₅Si₁₅ at 2.106 g/cm³", "family": "covalent amorphous films", "design": {"base": "C", "second": "Si", "second_percent": 15, "third": null, "third_percent": 0, "fourth": null, "fourth_percent": 0, "packing": 69}, "nominal_atomic_percent": {"C": 85.0, "Si": 15.0}, "method": "One cell of this glass, which learned potentials quenched from the melt and DFT then relaxed. One cell's values scatter about the glass's. Springs hindered gas molecules from forming while it was hot, and where there is Si they also hinder any O from bonding to C or H. The density is an input. So fast a quench leaves far more dangling bonds than a real film has, and the composition may really crystallise or unmix. VASP then calculated the cells in r²SCAN+rVV10 at one k-point, without spin. A cell counts as relaxed if no force is over 0.15 eV/Å. A learned potential proposes how the ions follow a strain or a field, and directions in which it slides are pinned. That can leave one cell's modulus a fifth too high. The moduli are Voigt's averages, an upper bound. Neighbours are counted within 0.4 Å of the sum of their covalent radii but not across four-membered rings, and their means are over the atoms other than hydrogen. The mean bond length averages each kind of bond's median, and leaves out bonds to hydrogen. The formation energy is from the elements' crystals and molecules, whose runs had their own cutoff and k-meshes, with no correction. The electrons' responses are plain r²SCAN's. The spectrum is of independent electrons on a finer mesh, with the empty bands raised by HSE06's shift. The index is at 633 nm, from ε∞ in a finite field, with that spectrum's dispersion. A defect's absorption can pull a cell's index below √ε∞.", "check_against_measurements": {"summary": "Against measurements on deposited films, at their measured densities, this method's mean error, and its root-mean-square error in a change, were: Young's modulus 15% high and 31% (9 cases, and 4 with no value); index 31% high and 76% (10 cases, and 7 with no value); dielectric constant κ 4% low and 23% (13 cases, and 1 with no value). Over amorphous materials of all sorts, they were 1% high and 2% for 50 bond lengths, and 1% high and 13% for 53 coordination numbers. The index did no better than predicting no change. No formation energy or thermal conductivity was compared.", "properties": {"Young's modulus": {"bar": "missed, with an error in a change of 31%, against a bar of 22% and 143% for predicting no change", "least_change_taken_as_resolved": "37%"}, "dielectric constant κ": {"bar": "missed, with an error in a change of 23%, against a bar of 15% and 40% for predicting no change", "least_change_taken_as_resolved": "27%"}, "mean bond length": {"bar": "missed, with an error in a change of 2.7% among films, against a bar of 2% and 22% for predicting no change", "least_change_taken_as_resolved": "4%"}, "mean coordination number": {"bar": "missed, with an error in a change of 13% (15% among films), against a bar of 10% and 69% for predicting no change", "least_change_taken_as_resolved": "17%"}}, "failed": {"refractive index": "an error in a change of 76%, against a bar of 3.5% and 18% for predicting no change"}}, "atoms_in_the_cell": {"C": 85, "Si": 15}, "density_g_per_cm3": 2.106, "youngs_modulus_gpa": 198.831, "mean_coordination": 3.2, "mean_bond_length_angstrom": 1.605, "formation_energy_ev_per_atom": 0.502, "pressure_gpa": -2.815, "bulk_modulus_gpa": 119.381, "shear_modulus_gpa": 81.327, "failures": [], "structure_from_the_learned_potential": {"cubic_cell_side_angstrom": 10.438, "positions_angstrom": {"C": [[7.536, 7.328, 1.311], [0.043, 5.139, 8.013], [0.757, 6.144, 3.13], [3.173, 2.315, 6.65], [5.599, 4.662, 4.029], [3.332, 9.811, 1.931], [7.359, 0.424, 4.454], [1.996, 9.995, 8.7], [8.718, 9.259, 2.163], [0.872, 6.578, 1.669], [5.206, 3.897, 1.548], [2.406, 2.134, 5.483], [7.553, 0.419, 0.507], [7.752, 9.63, 1.079], [0.983, 6.7, 9.683], [1.399, 7.855, 1.681], [5.231, 0.115, 3.357], [3.856, 8.08, 6.611], [7.288, 6.081, 6.517], [6.472, 0.641, 10.061], [5.745, 9.28, 5.436], [4.328, 0.338, 2.257], [8.554, 7.883, 2.324], [2.09, 7.236, 5.127], [9.26, 10.317, 5.797], [5.255, 4.908, 5.427], [2.678, 9.575, 0.63], [2.935, 9.053, 3.075], [3.951, 4.445, 5.905], [2.153, 6.12, 6.058], [4.299, 1.636, 1.69], [1.065, 4.75, 3.441], [7.317, 3.015, 9.987], [9.165, 3.513, 6.646], [6.952, 8.491, 0.633], [1.135, 8.082, 9.766], [9.74, 4.562, 9.045], [3.395, 7.341, 7.738], [8.227, 9.462, 6.074], [3.611, 9.014, 4.318], [0.021, 10.065, 6.637], [5.665, 4.773, 7.878], [6.444, 0.866, 3.472], [4.776, 4.503, 2.909], [3.214, 1.288, 7.579], [2.28, 2.92, 4.348], [4.066, 3.393, 6.826], [2.077, 4.345, 4.308], [5.506, 10.048, 9.895], [4.271, 0.099, 9.384], [1.547, 7.184, 3.859], [2.999, 10.038, 9.747], [0.962, 9.022, 8.679], [5.256, 8.5, 6.548], [7.053, 9.797, 5.343], [2.673, 4.985, 5.438], [0.737, 5.949, 0.451], [2.212, 6.497, 7.501], [1.119, 6.093, 8.324], [5.814, 8.658, 10.231], [7.282, 7.232, 7.273], [1.903, 8.155, 2.937], [2.158, 0.348, 7.561], [1.557, 0.983, 5.269], [1.095, 0.911, 3.929], [8.791, 0.84, 4.694], [6.313, 1.976, 9.551], [5.072, 3.412, 7.814], [7.335, 5.983, 1.093], [4.873, 9.638, 4.386], [5.412, 2.44, 1.835], [5.263, 2.241, 8.626], [9.753, 1.85, 1.91], [1.24, 0.289, 6.473], [1.642, 2.153, 3.31], [1.66, 8.586, 0.557], [9.961, 4.687, 6.701], [6.017, 7.873, 7.512], [5.645, 5.493, 9.087], [3.795, 4.186, 1.999], [3.124, 8.2, 5.383], [6.621, 2.063, 2.571], [10.383, 9.084, 7.694], [4.268, 1.211, 8.503], [6.075, 5.262, 6.512]], "Si": [[8.466, 4.866, 2.045], [9.077, 6.095, 5.772], [8.936, 2.778, 4.943], [9.302, 6.485, 3.408], [0.584, 2.229, 0.485], [0.053, 3.172, 3.119], [8.926, 8.09, 7.048], [8.549, 3.404, 8.485], [8.083, 2.037, 1.132], [9.79, 0.379, 3.093], [10.208, 4.409, 0.351], [5.081, 7.27, 8.953], [2.68, 2.624, 1.742], [7.173, 3.658, 3.58], [6.302, 4.706, 0.17]]}}, "structure_relaxed_by_dft": {"cubic_cell_side_angstrom": 10.438, "positions_angstrom": {"C": [[7.526, 7.312, 1.286], [0.031, 5.127, 8.079], [0.696, 6.195, 3.133], [3.121, 2.384, 6.687], [5.578, 4.63, 3.989], [3.35, 9.807, 1.929], [7.363, 0.417, 4.442], [2.005, 9.974, 8.671], [8.702, 9.248, 2.145], [0.826, 6.655, 1.696], [5.207, 3.887, 1.498], [2.402, 2.167, 5.469], [7.58, 0.414, 0.464], [7.761, 9.619, 1.043], [0.96, 6.729, 9.701], [1.364, 7.922, 1.696], [5.215, 0.124, 3.384], [3.871, 8.028, 6.614], [7.304, 6.069, 6.513], [6.503, 0.642, 10.007], [5.76, 9.269, 5.442], [4.315, 0.339, 2.257], [8.521, 7.879, 2.329], [2.059, 7.238, 5.139], [9.274, 10.307, 5.76], [5.247, 4.857, 5.383], [2.664, 9.609, 0.608], [2.966, 9.044, 3.08], [3.932, 4.484, 5.899], [2.102, 6.11, 6.085], [4.3, 1.64, 1.686], [1.007, 4.778, 3.43], [7.354, 3.007, 10.009], [9.239, 3.392, 6.738], [6.953, 8.484, 0.597], [1.096, 8.116, 9.765], [9.812, 4.537, 9.128], [3.407, 7.294, 7.747], [8.244, 9.46, 6.063], [3.608, 9.006, 4.335], [0.049, 10.047, 6.592], [5.722, 4.764, 7.832], [6.436, 0.86, 3.47], [4.767, 4.504, 2.828], [3.166, 1.358, 7.615], [2.284, 2.962, 4.326], [4.009, 3.476, 6.881], [2.056, 4.386, 4.261], [5.521, 10.052, 9.834], [4.28, 0.118, 9.368], [1.526, 7.208, 3.863], [3.005, 10.016, 9.73], [0.959, 9.023, 8.654], [5.275, 8.456, 6.546], [7.06, 9.789, 5.337], [2.663, 5.018, 5.417], [0.731, 6.012, 0.486], [2.199, 6.481, 7.526], [1.105, 6.106, 8.356], [5.82, 8.664, 10.195], [7.312, 7.218, 7.284], [1.915, 8.171, 2.948], [2.16, 0.353, 7.541], [1.575, 1.006, 5.242], [1.112, 0.924, 3.894], [8.802, 0.828, 4.675], [6.343, 1.989, 9.526], [5.065, 3.44, 7.827], [7.346, 5.959, 1.064], [4.871, 9.641, 4.412], [5.409, 2.438, 1.83], [5.269, 2.272, 8.624], [9.721, 1.902, 1.925], [1.263, 0.284, 6.44], [1.639, 2.181, 3.284], [1.608, 8.649, 0.555], [9.89, 4.62, 6.779], [6.035, 7.837, 7.515], [5.666, 5.471, 9.053], [3.762, 4.194, 1.938], [3.116, 8.176, 5.391], [6.615, 2.053, 2.575], [10.387, 9.084, 7.654], [4.242, 1.266, 8.545], [6.094, 5.224, 6.489]], "Si": [[8.466, 4.869, 2.07], [9.062, 6.074, 5.791], [8.905, 2.751, 4.982], [9.251, 6.51, 3.442], [0.475, 2.243, 0.417], [10.435, 3.18, 3.199], [8.926, 8.074, 7.038], [8.961, 3.009, 8.72], [8.026, 2.035, 1.176], [9.821, 0.376, 3.072], [10.263, 4.469, 0.436], [5.053, 7.251, 8.945], [2.67, 2.637, 1.694], [7.158, 3.643, 3.586], [6.327, 4.665, 0.127]]}}, "run_times": ["melt and quenches on learned NEPs in LAMMPS, and an anneal on PET-MAD-S 1.6, 6 runs (100 atoms): 2,613 to 5,685 s each on 4 vCPUs (AMD EPYC, Intel Xeon).", "r²SCAN+rVV10 relaxation in VASP, 5 runs (100 atoms): 238 to 794 s each on 16 vCPUs (AMD EPYC, Intel Xeon).", "a step, with no result, 3 runs: 70 to 4,173 s each on 16 vCPUs (AMD EPYC, Intel Xeon).", "r²SCAN+rVV10 elastic constants in VASP, 5 runs (100 atoms): 501 to 1,278 s each on 16 vCPUs (AMD EPYC, Intel Xeon).", "HSE06 levels in VASP, 3 runs (100 atoms): 64 to 134 s each on 16 vCPUs (AMD EPYC).", "r²SCAN optical spectrum in VASP, 3 runs (100 atoms): 288 to 482 s each on 16 vCPUs (AMD EPYC, Intel Xeon)."]}